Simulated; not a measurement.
{"formula": "Ca3AgAl8", "space_group": "R3m", "property": "plasma frequency and Fermi velocity", "method": {"name": "r²SCAN", "program": "The DFT code and BoltzTraP2 26.3.1", "known_error": "In our tests on 28 metals, its plasma frequencies missed the measured ones by 13% in the median and were mostly too high, most of all in the magnets Fe and FeSn, at 1.7 and 2.6 times the measured."}, "notes": ["BoltzTraP2 interpolated the bands from 266 irreducible k-points. The sums over the Fermi surface are at 300 K, without spin–orbit coupling. The plasma frequency is Drude's, unscreened. All electrons are taken to have one mean free path λ, which isn't calculated. Correlations that make electrons heavier are left out."], "values": {"plasma_frequency_eV": 5.04, "rms_fermi_velocity_1e5_m_per_s": 6.25, "resistivity_times_mean_free_path_1e-16_ohm_m2": 13.1, "lowest_plasma_frequency_eV": 4.43, "highest_plasma_frequency_eV": 5.32, "resistivity_times_mean_free_path_along_best_axis_1e-16_ohm_m2": 11.9, "resistivity_times_mean_free_path_along_worst_axis_1e-16_ohm_m2": 16.3}, "structure": {"cell": {"a": 5.599, "c": 27.18}, "sites": [["Ca", "3a", 0, 0, 0], ["Ca", "3a", 0, 0, 0.1273], ["Ca", "3a", 0, 0, 0.5069], ["Ag", "3a", 0, 0, 0.6465], ["Al", "3a", 0, 0, 0.3148], ["Al", "3a", 0, 0, 0.8139], ["Al", "9b", 0.1644, 0.8356, 0.3979], ["Al", "9b", 0.1673, 0.8327, 0.8982]], "relaxed_in": "r²SCAN", "starting_structure": "a calculated one from the Alexandria database"}, "ground_state": {"method": "r²SCAN", "program": "dft", "energy_above_hull_meV_per_atom": 108, "magnetic_order": "none"}, "notes_on_the_results": {"notes": ["The plasma frequency is 5.32 eV in the ab plane and 4.43 along c, with a root mean square of 5.04. On their own k-mesh, these sums have 0.51 states per eV and atom at the Fermi level.", "The resistivity times λ is 11.9 × 10⁻¹⁶ Ω m² in the ab plane and 16.3 along c, with a harmonic mean of 13.1."]}, "run_times": {"this_property": ["r²SCAN single point with band energies (12 atoms, 196 k-points, bands at 42 k-points): 29 s on 4 vCPUs (Intel Xeon).", "r²SCAN single point with band energies, 4 runs (12 atoms, 196 k-points): from 10 s (bands at 98 k-points) to 31 s (bands at 266 k-points) on 16 vCPUs (Intel Xeon), summing to 85 s.", "BoltzTraP2, band interpolation and Boltzmann transport, 3 runs (12 atoms, 7 bands): from 6 s (42 irreducible k-points) to 10 s (266 irreducible k-points) on 4 vCPUs (AMD EPYC), summing to 22 s.", "Together these used 26 vCPU-minutes."]}}